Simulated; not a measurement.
{"formula": "Si3P4", "space_group": "P-43m", "property": "point defect", "of": {"defect": "Ge on P's site"}, "method": {"name": "r²SCAN supercell at one k-point, searched from several starting structures in PBEsol, corrected for its size, and set against HSE06's band edges", "program": "VASP 6.6.1, with our DFT code for the band edges and the permittivity, and pydefect 0.10.1 for the correction", "known_error": "Twenty-four acceptors' levels were 0.26 eV from measured ones on average, and mostly too deep; formation energies were 0.5 eV off for Schottky and Frenkel pairs, nearly all in halides, and a like calculation of neutral oxygen vacancies was 0.8 eV off."}, "caution": "Some of these results are doubtful; see the notes after them.", "structure": {"cell": {"a": 5.083}, "sites": [["Si", "3c", 0, 0.5, 0.5], ["P", "4e", 0.2274, 0.2274, 0.2274]], "relaxed_in": "r²SCAN", "starting_structure": "a calculated one from the Alexandria database"}, "values": {"host_band_gap_eV": 1.02, "stable_charges": [1, 0], "transition_levels": [{"charges": "+1/0", "above_valence_band_eV": 0.53, "below_conduction_band_eV": 0.49}], "formation_energy_with_fermi_level_at_valence_band_top_eV": {"+3": 1.51, "+2": 0.89, "+1": 0.52, "0": 1.04, "-1": 2.11}, "formation_energy_with_fermi_level_in_mid_gap_eV": 1.03, "growth_for_these_energies": {"favours_the_defect": "most", "chemical_potentials_from_elements_at_0_K_eV": {"Ge": 0.0, "P": -0.11}, "in_equilibrium_with": ["the phases into which the crystal would decompose, in its place", "elemental Ge", "solid SiP from the Materials Project", "solid SiP₂ from the Materials Project"]}, "unpaired_electrons": {"+1": 0, "0": 1}}, "ground_state": {"method": "r²SCAN", "program": "our DFT code", "energy_above_hull_meV_per_atom": 31, "magnetic_order": "none"}, "notes_on_the_results": {"notes": ["Charges from +3 to −1 were calculated, in a supercell of 56 atoms whose images lie 10.2 Å apart. There, at one mean-value k-point, away from Γ, VASP relaxed 15 defect structures with PBEsol, and then, with r²SCAN, the best at each charge that the defect held. A relaxation stops, often at its first step in the second functional, once it is predicted to gain under 4 meV more in the first or 8 meV in the second, and that gain is counted. One that runs out of steps may have up to 50 meV left. The size correction (after Kumagai and Oba) uses a static permittivity of 13.1.", "Aligned by the mean electrostatic potential, HSE06's valence-band top lies 0.31 eV below r²SCAN's, and its conduction-band bottom 0.08 eV above r²SCAN's, whose gap is 0.63 eV with the supercell's settings. Unless it is said below, a deep level stays put while those edges move, so its depth changes by that edge's shift.", "No negative state was found to be stable in the gap (though the crossing (0/−1) lies only 0.05 eV inside the conduction band).", "At a charge of 0, with one unpaired electron and 45% of the atoms' spin on one Ge, it has 3 Si at 2.39 Å, where P had 3 Si at 2.27 Å. At a charge of +1, it has 3 Si at 2.41 Å, where P had 3 Si at 2.27 Å.", "These energies put the crystal 31 meV per atom above its competing phases of other formulas, so it is taken as level with them, which narrows the chemical potentials' range or fixes them.", "Not every starting structure settled in the search for a distortion that traps an electron at a charge of +1, so a lower state at a charge of 0 may have been missed.", "At a charge of +3 and +2, where it isn't stable, the last carriers may be the band's own, which only so small a cell holds near the defect. Only the nearest neighbours are listed, so longer bonds may be left out.", "The remaining notes are on the crystal's structure and ground state.", "At its size, the gap in r²SCAN is typically 20 to 40% too narrow, by our tests, and can be under half the real one."]}, "run_times": {"this_property": ["Our DFT code, r²SCAN single point (7 atoms, 5×5×5 k-mesh): 3 s on 4 vCPUs (Intel Xeon 6975P-C).", "Our DFT code, HSE06 single point with band energies (7 atoms, 108 k-points, bands at 2 k-points): 15 s on 16 vCPUs (AMD EPYC).", "Our DFT code, r²SCAN single point with band energies (7 atoms, 128 k-points, bands at 4 k-points): 4 s on 4 vCPUs (AMD EPYC).", "Our DFT code, r²SCAN DFPT Γ-point phonons, permittivity and Born charges with their ground state (7 atoms, 500 k-points, 14×14×14 k-mesh for the density and further k-points of its own for the field's response): 45 s on 16 vCPUs (AMD EPYC).", "pydefect, finite-size charge corrections, 17 runs: 2 to 3 s each on 4 vCPUs (AMD EPYC), summing to 35 s.", "Its runs, timed or not, include those on the perfect crystal, and any on an element, but not those behind its hull of competing phases."]}}